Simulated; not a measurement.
{"formula": "K8Br5Cl3", "space_group": "R-3m", "property": "orbital make-up of the electronic states", "method": {"name": "r²SCAN+rVV10, with Löwdin's projections of the states", "program": "our DFT code", "known_error": "In our tests on 61 crystals, our DFT code and VASP agreed within 0.05 eV on a centre and 1 point on a share nine times in ten, but another choice of orbitals often changes a share by 10 to 60% of itself, and typically moves a centre by 0.1 eV, or by 0.3 for an early metal's d and 0.7 for a metal's p."}, "notes": ["Our DFT code projects the states on free atoms' orbitals, made orthogonal by Löwdin's method, and our own script averages over energy, so counts and shares are approximate.", "A shell's centre is the mean energy of the middle 80% of its filled states, over all its element's atoms, and its marks are the means around their 10% and 90% points. Its count includes its share of the bonds, so a formally empty shell has one too.", "Energies are from the valence-band top, and states are counted down to −17 eV. A shell may have gaps between its marks, so its centre is a mean and needn't be a level. Weight in a distant band can pull a mark far out, and the centre too.", "The shares of the highest filled and the lowest empty state are means over any states that are degenerate with them. Those within 0.3 eV can differ, since a flatter band nearby can outweigh that state.", "These states are calculated without spin–orbit coupling, which would split Br 4p.", "The remaining notes are on the crystal's structure and ground state.", "The gap of a halide in r²SCAN+rVV10 is typically 25 to 35% too narrow, by our tests."], "caution": "Some of these results are doubtful; see the notes after them.", "structure": {"cell": {"a": 9.088, "c": 22.271}, "sites": [["K", "6c", 0, 0, 0.254], ["K", "18h", 0.1639, 0.8361, 0.5861], ["Br", "3a", 0, 0, 0], ["Br", "3b", 0, 0, 0.5], ["Br", "9d", 0.5, 0, 0.5], ["Cl", "9e", 0.5, 0, 0]], "relaxed_in": "r²SCAN+rVV10", "starting_structure": "a calculated one from the Alexandria database"}, "values": {"filled_shells": {"K 3p": {"electrons_per_atom": 6.0, "centre_eV": -11.37, "lower_mark_eV": -11.5, "upper_mark_eV": -11.2}, "Br 4p": {"electrons_per_atom": 5.8, "centre_eV": -0.47, "lower_mark_eV": -1.0, "upper_mark_eV": -0.2}, "Cl 3p": {"electrons_per_atom": 5.8, "centre_eV": -0.94, "lower_mark_eV": -1.2, "upper_mark_eV": -0.6}}, "shares_within_0.3_eV_of_the_valence_band_top_percent": {"Br 4p": 96, "Cl 3p": 3, "the rest": 1}, "shares_within_0.3_eV_of_the_conduction_band_bottom_percent": {"Br 4p": 1, "Cl 3p": 1, "the rest": 98}, "shares_of_the_highest_filled_state_percent": {"Br 4p": 94, "Cl 3p": 5, "the rest": 1}, "shares_of_the_lowest_empty_state_percent": {"the rest": 100}}, "ground_state": {"method": "r²SCAN+rVV10", "program": "our DFT code", "energy_above_hull_meV_per_atom": 4, "magnetic_order": "none"}, "notes_on_the_results": {"notes": ["The highest energy at which K 3p holds most of the states is −11.05 eV, and the next band begins 9.60 eV above that.", "The rest of the states lies in shells that aren't named, such as most elements' outer s, or in no orbital, as between the atoms. At the conduction-band bottom it is so large that the named shells are a poor description. Most metals' empty p shells aren't projected on, so their neighbours' counts and shares take in part of that weight."]}, "run_times": {"this_property": ["Our DFT code, r²SCAN+rVV10 single point with density of states (16 atoms, 4×4×4 k-mesh, 8×8×8 k-mesh for the density of states): 21 s on 16 vCPUs (AMD EPYC)."]}}